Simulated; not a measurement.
{"material": "amorphous SiO₂/largely crystalline HfO₂ with an oxide layer of 50% Ga and 50% Nb", "family": "dipole layers between amorphous silica and largely crystalline hafnia", "design": {"dopant": "Ga", "codopant": "Nb", "share": 50}, "added_cations_1e14_per_cm2": {"Ga": 3.63, "Nb": 3.63}, "method": "Learned potentials made this structure. NEP89 quenched the two films, and PET-MAD relaxed them, and then, with every mass set to 25 u, melted the middle of the stack at 5000 K, held it at 3200 K for 4.5 ps, cooled it to 1400 K in 9 ps and then to 100 K, and relaxed it. r²SCAN at 500 eV (PAW, Γ point, dipole correction) then relaxed it for up to 12 steps, towards 0.12 eV/Å. Atoms tagged 0 stayed where the potentials put them, and those tagged 2 moved as one body. The undoped stacks' and crystalline oxides' values were calculated beforehand in the DFT code, with the same PAW files. A threshold shift is the vacuum step of a blank, which is the same stack with a layer of HfO₂, less this stack's.", "check_against_measurements": "This method missed its check: for six elements, differences between mean shifts were 0.32 V off, where 0.25 was allowed and predicting no change gives 0.44. That supports a large change's direction, and not its size. The other quantities are unchecked. No measured shift was compared for Ga. No measured shift was compared for Nb.", "limits": "There is no silicon channel, gate metal or fixed charge, and the layer was put at the interface by hand. The potentials have no explicit long-range electrostatics. PET-MAD's energies favour large dipoles more than r²SCAN's do, so it probably exaggerates differences between layers. The slab's free faces can set its gap. The melt's height is fixed by an assumed volume for each oxide, which the added thickness mostly repeats.", "note": "This is one small glass. Its step scatters from glass to glass by 0.6 to 1.2 V, depending on the layer, so only the mean of many is a prediction. A state's shares are as the DFT code divides it among the atoms, and another division would give other shares.", "zero_of_the_shifts": "The blank only adds HfO₂ to HfO₂, which should shift nothing, yet its vacuum step lies 0.26 ± 0.05 V from that of the stack with no layer, for an unknown cause. So the zero of these shifts is unsure by about that much, and those from the blank were mostly more negative than the measured ones. This layer's mean shift is negative from the blank and positive from the stack with no layer, so the calculation doesn't show which way it moves a threshold.", "threshold_shift_of_all_cells_V": {"mean": -0.053, "standard_error": 0.07, "cells": 127, "mean_from_the_stack_with_no_layer": 0.209}, "r2SCAN": {"vacuum_step_hafnia_less_silica_eV": -1.465, "slab_gap_eV": 3.472, "highest_filled_state_shares": {"Si": 0.0, "O": 0.95, "Hf": 0.04, "Ga": 0.0, "Nb": 0.0}, "lowest_empty_state_shares": {"Si": 0.01, "O": 0.32, "Hf": 0.01, "Ga": 0.01, "Nb": 0.65}, "threshold_shift_V": 0.218, "largest_force_left_eV_per_angstrom": 0.091, "dopants": {"Ga": {"effective_coordination_number": 4.14, "oxygen_bond_angstrom": 1.857, "share_of_its_oxygens_on_Si": 0.27, "share_of_its_oxygens_on_Hf": 0.4}, "Nb": {"effective_coordination_number": 4.4, "oxygen_bond_angstrom": 1.894, "share_of_its_oxygens_on_Si": 0.24, "share_of_its_oxygens_on_Hf": 0.41}}, "Si_O_Si_bridges": 43, "oxygens_on_one_Si": 10, "O_O_bonds": 0}, "structure_from_the_learned_potentials": {"cell_angstrom": [10.5, 10.5, 29.0], "elements": "Si O O O O O O Si O Si O O Si O Si Si O O O O O O O Si O Si Si Si O Si O O Si O Si O O O Si Si O O O O O O Si Si O O O O O O Si Si O O O O O Si Si O O O O Si O Si O Si Hf O O Hf O O Hf Hf Hf O O Hf O O Hf O O O O O O Hf Hf O O Hf O O O O O O O O Hf O O Hf O O Hf Hf O O Hf O O O O O O Hf O Hf O O O Hf O O O Hf Hf Hf Hf O O O O O Hf Hf O O Ga Ga O O Ga O O O O Nb O O Ga Nb Nb O O O O O O Nb", "tags": "111010101010111010011001010101100011111010010110000111001101001101000001211112221112221121212212111211121112221221221211222121111212212121212222111111111111111111111111", "positions_angstrom": [[8.534, 3.765, 11.43], [2.779, 9.907, 10.986], [4.214, 5.365, 14.868], [4.388, 4.452, 6.001], [2.449, 7.188, 11.563], [7.135, 4.186, 5.934], [1.735, 1.803, 11.588], [8.097, 5.47, 6.31], [7.788, 2.373, 11.86], [2.338, 1.19, 5.746], [6.482, 1.317, 9.759], [5.652, 2.505, 7.379], [5.811, 7.715, 9.533], [6.776, 6.431, 9.918], [9.235, 6.546, 12.338], [0.326, 8.301, 8.371], [2.93, 8.243, 15.888], [5.387, 7.601, 7.979], [7.51, 8.94, 6.912], [0.346, 2.193, 15.22], [9.503, 4.856, 15.987], [2.685, 3.723, 7.714], [7.8, 0.941, 7.503], [1.065, 3.116, 10.895], [9.202, 10.196, 5.357], [7.38, 0.988, 11.08], [0.176, 9.542, 5.688], [2.856, 4.515, 14.537], [9.549, 5.746, 5.609], [3.061, 1.014, 10.999], [8.55, 7.859, 11.647], [5.148, 8.707, 5.717], [6.307, 1.23, 8.15], [0.181, 9.492, 7.302], [2.81, 8.362, 10.483], [4.383, 7.988, 10.218], [9.515, 8.376, 9.309], [1.948, 5.406, 13.517], [7.317, 5.182, 9.028], [5.132, 10.328, 5.973], [8.338, 5.146, 12.273], [1.743, 5.409, 5.773], [5.978, 4.854, 8.215], [1.966, 4.471, 11.102], [0.517, 6.892, 7.58], [3.317, 1.657, 9.501], [1.65, 5.832, 11.957], [0.481, 6.482, 6.006], [0.49, 7.967, 5.221], [2.345, 2.781, 5.288], [3.814, 0.568, 5.428], [6.875, 8.901, 9.851], [1.708, 8.35, 9.27], [10.091, 3.37, 11.47], [2.765, 4.144, 6.143], [6.256, 7.944, 6.648], [7.903, 4.033, 9.973], [3.164, 3.04, 14.063], [8.501, 5.274, 7.885], [4.302, 1.384, 11.926], [6.557, 0.323, 5.311], [7.849, 10.387, 6.241], [2.581, 9.677, 15.256], [0.116, 6.189, 11.58], [1.267, 0.123, 5.116], [0.957, 2.752, 9.317], [5.297, 0.058, 7.599], [2.272, 2.344, 8.459], [1.971, 1.234, 7.329], [5.749, 4.013, 6.825], [7.004, 6.656, 6.03], [8.42, 8.88, 10.388], [9.934, 2.289, 23.449], [4.647, 9.64, 17.727], [7.052, 5.67, 18.161], [0.727, 5.725, 19.768], [7.127, 9.314, 18.237], [3.536, 4.038, 23.875], [2.093, 7.537, 22.354], [4.684, 5.786, 23.442], [2.984, 4.173, 18.291], [8.536, 7.742, 16.518], [1.42, 7.541, 20.348], [9.932, 5.789, 23.457], [5.934, 5.787, 21.857], [5.976, 0.536, 23.823], [0.575, 2.4, 19.666], [7.19, 2.335, 18.383], [8.784, 7.54, 23.884], [4.594, 7.579, 19.542], [8.787, 0.545, 23.883], [1.896, 0.642, 20.151], [8.785, 4.037, 23.879], [4.682, 9.284, 23.447], [0.75, 9.386, 19.8], [0.683, 9.282, 21.872], [7.017, 6.079, 14.85], [8.407, 4.124, 18.73], [1.097, 9.611, 14.484], [0.727, 4.04, 23.822], [7.034, 7.496, 20.188], [1.964, 4.056, 20.232], [9.91, 0.748, 19.646], [3.211, 9.285, 22.06], [2.028, 2.266, 18.17], [2.262, 6.138, 18.425], [3.54, 7.618, 17.695], [8.463, 2.29, 22.06], [0.727, 0.539, 23.822], [7.349, 7.539, 22.35], [9.558, 8.764, 19.12], [3.535, 7.537, 23.874], [9.934, 9.288, 23.459], [5.655, 5.778, 19.659], [8.462, 9.291, 22.073], [3.208, 5.787, 22.058], [8.369, 0.572, 18.372], [0.69, 2.288, 21.866], [7.025, 4.086, 20.227], [7.115, 0.496, 20.164], [0.682, 5.792, 21.87], [3.214, 2.286, 22.065], [5.976, 4.044, 23.822], [5.668, 2.268, 19.754], [3.536, 0.535, 23.878], [5.703, 9.333, 19.75], [8.905, 0.366, 14.276], [9.575, 2.582, 17.735], [4.517, 3.989, 19.74], [7.35, 0.54, 22.355], [9.48, 5.981, 18.842], [8.461, 5.79, 22.069], [5.975, 7.533, 23.818], [8.254, 7.5, 18.419], [7.347, 4.04, 22.35], [3.11, 0.529, 18.282], [4.682, 2.287, 23.454], [9.763, 10.422, 16.943], [5.936, 2.293, 21.872], [4.482, 5.495, 17.725], [0.726, 7.539, 23.832], [5.936, 9.283, 21.865], [2.098, 4.037, 22.349], [2.099, 0.536, 22.351], [6.432, 9.167, 14.746], [9.628, 6.925, 13.831], [8.743, 6.482, 15.282], [6.129, 9.216, 16.587], [2.256, 9.14, 18.482], [8.627, 10.481, 10.712], [4.047, 1.526, 13.699], [2.101, 4.349, 16.026], [3.685, 10.341, 14.314], [2.146, 0.295, 16.393], [5.482, 7.459, 16.736], [5.701, 5.586, 15.992], [4.57, 2.123, 17.774], [9.743, 3.858, 20.166], [5.972, 2.11, 16.542], [7.002, 0.268, 14.168], [0.261, 3.645, 16.465], [7.048, 0.585, 16.443], [0.781, 4.288, 18.163], [6.334, 3.85, 16.241], [5.727, 1.668, 14.596], [4.55, 0.546, 19.89], [6.686, 0.163, 12.327], [10.479, 0.347, 15.346]]}, "structure_after_r2SCAN": {"cell_angstrom": [10.5, 10.5, 29.0], "elements": "Si O O O O O O Si O Si O O Si O Si Si O O O O O O O Si O Si Si Si O Si O O Si O Si O O O Si Si O O O O O O Si Si O O O O O O Si Si O O O O O Si Si O O O O Si O Si O Si Hf O O Hf O O Hf Hf Hf O O Hf O O Hf O O O O O O Hf Hf O O Hf O O O O O O O O Hf O O Hf O O Hf Hf O O Hf O O O O O O Hf O Hf O O O Hf O O O Hf Hf Hf Hf O O O O O Hf Hf O O Ga Ga O O Ga O O O O Nb O O Ga Nb Nb O O O O O O Nb", "tags": "111010101010111010011001010101100011111010010110000111001101001101000001211112221112221121212212111211121112221221221211222121111212212121212222111111111111111111111111", "positions_angstrom": [[8.466, 3.782, 11.445], [2.794, 9.924, 11.015], [3.857, 5.453, 15.056], [4.388, 4.452, 6.001], [2.364, 7.216, 11.544], [7.135, 4.186, 5.934], [1.624, 1.806, 11.566], [8.097, 5.47, 6.31], [7.708, 2.4, 11.876], [2.338, 1.19, 5.746], [6.454, 1.327, 9.76], [5.652, 2.505, 7.379], [5.79, 7.723, 9.532], [6.756, 6.441, 9.913], [9.084, 6.577, 12.374], [0.326, 8.301, 8.371], [2.318, 8.547, 15.94], [5.387, 7.601, 7.979], [7.51, 8.94, 6.912], [-0.187, 2.567, 15.267], [8.931, 5.206, 16.093], [2.685, 3.723, 7.714], [7.8, 0.941, 7.503], [0.993, 3.148, 10.888], [9.202, 10.196, 5.357], [7.305, 1.004, 11.114], [0.176, 9.542, 5.688], [2.467, 4.692, 14.67], [9.549, 5.746, 5.609], [2.987, 1.042, 11.028], [8.419, 7.869, 11.635], [5.148, 8.707, 5.717], [6.307, 1.23, 8.15], [0.181, 9.492, 7.302], [2.791, 8.383, 10.484], [4.358, 7.975, 10.223], [9.52, 8.412, 9.334], [1.705, 5.588, 13.558], [7.312, 5.196, 9.025], [5.132, 10.328, 5.973], [8.242, 5.145, 12.306], [1.743, 5.409, 5.773], [5.978, 4.854, 8.215], [1.854, 4.518, 11.166], [0.517, 6.892, 7.58], [3.287, 1.66, 9.53], [1.513, 5.905, 11.97], [0.481, 6.482, 6.006], [0.49, 7.967, 5.221], [2.345, 2.781, 5.288], [3.814, 0.568, 5.428], [6.848, 8.924, 9.809], [1.708, 8.394, 9.258], [10.02, 3.387, 11.466], [2.765, 4.144, 6.143], [6.256, 7.944, 6.648], [7.882, 4.048, 9.974], [2.688, 3.195, 14.205], [8.501, 5.274, 7.885], [4.127, 1.516, 12.039], [6.557, 0.323, 5.311], [7.849, 10.387, 6.241], [2.035, 9.982, 15.282], [-0.018, 6.274, 11.625], [1.267, 0.123, 5.116], [0.952, 2.796, 9.304], [5.297, 0.058, 7.599], [2.272, 2.344, 8.459], [1.971, 1.234, 7.329], [5.749, 4.013, 6.825], [7.004, 6.656, 6.03], [8.38, 8.9, 10.386], [9.27, 2.67, 23.495], [4.013, 9.991, 17.762], [6.443, 6.089, 18.165], [0.107, 6.101, 19.816], [6.471, 9.622, 18.268], [2.872, 4.418, 23.922], [1.43, 7.917, 22.4], [4.021, 6.167, 23.488], [2.387, 4.571, 18.345], [8.157, 8.076, 16.567], [0.73, 7.939, 20.388], [9.268, 6.169, 23.504], [5.27, 6.168, 21.903], [5.312, 0.917, 23.869], [-0.035, 2.784, 19.703], [6.695, 2.63, 18.54], [8.121, 7.92, 23.93], [3.969, 7.948, 19.61], [8.124, 0.926, 23.93], [1.275, 1.011, 20.188], [8.121, 4.418, 23.925], [4.019, 9.664, 23.494], [0.105, 9.786, 19.835], [0.02, 9.662, 21.918], [6.544, 6.437, 14.973], [7.788, 4.47, 18.725], [0.577, 9.956, 14.486], [0.063, 4.42, 23.868], [6.419, 7.856, 20.235], [1.339, 4.428, 20.287], [9.298, 1.153, 19.749], [2.548, 9.666, 22.106], [1.456, 2.655, 18.214], [1.692, 6.527, 18.528], [2.945, 7.977, 17.746], [7.799, 2.67, 22.106], [0.064, 0.919, 23.868], [6.685, 7.919, 22.396], [8.839, 9.287, 19.15], [2.872, 7.917, 23.921], [9.271, 9.668, 23.505], [5.046, 6.149, 19.715], [7.798, 9.671, 22.119], [2.544, 6.168, 22.105], [7.804, 0.801, 18.463], [0.027, 2.668, 21.913], [6.413, 4.502, 20.244], [6.483, 0.794, 20.233], [0.018, 6.172, 21.916], [2.551, 2.666, 22.112], [5.313, 4.424, 23.868], [5.081, 2.617, 19.78], [2.873, 0.915, 23.924], [5.075, 9.688, 19.808], [8.426, 0.684, 14.407], [9.067, 2.973, 17.787], [3.917, 4.329, 19.777], [6.686, 0.92, 22.402], [8.856, 6.385, 18.942], [7.797, 6.17, 22.115], [5.312, 7.914, 23.864], [7.662, 7.877, 18.428], [6.683, 4.42, 22.396], [2.509, 0.898, 18.327], [4.019, 2.667, 23.501], [9.303, 10.835, 17.049], [5.273, 2.674, 21.918], [3.909, 5.877, 17.812], [0.062, 7.92, 23.878], [5.273, 9.663, 21.911], [1.434, 4.417, 22.396], [1.436, 0.916, 22.397], [5.969, 9.497, 14.812], [9.349, 6.983, 13.89], [8.299, 6.84, 15.296], [5.489, 9.612, 16.616], [1.625, 9.522, 18.523], [8.551, 10.486, 10.793], [3.63, 1.757, 13.752], [1.614, 4.643, 16.102], [3.23, 10.602, 14.419], [1.59, 0.631, 16.399], [4.906, 7.828, 16.763], [5.292, 5.917, 16.179], [4.065, 2.434, 17.786], [9.124, 4.231, 20.161], [5.488, 2.448, 16.565], [6.565, 0.562, 14.18], [-0.296, 4.007, 16.529], [6.52, 0.901, 16.54], [0.219, 4.726, 18.19], [6.015, 4.182, 16.494], [5.32, 2.001, 14.625], [3.928, 0.914, 19.927], [6.486, 0.262, 12.329], [10.034, 0.712, 15.446]]}, "run_times": ["melt and quench of 2 cells with the learned potential PET-MAD, 64 runs (168 atoms): 3,096 to 5,842 s each on 4 vCPUs (AMD EPYC, Intel Xeon).", "r²SCAN relaxation, 127 runs (168 atoms): 116 to 860 s each on 16 vCPUs (AMD EPYC, Intel Xeon).", "HSE06 single point, 4 runs (168 atoms): 423 to 811 s each on 16 vCPUs (AMD EPYC, Intel Xeon)."]}